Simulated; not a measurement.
{"formula": "Cu2SiS3", "space_group": "Cc", "property": "point defect", "of": {"defect": "interstitial S"}, "method": {"name": "HSE06 supercell at one k-point, with the atoms held where r²SCAN left them after a search in PBEsol, and corrected for its size", "program": "VASP 6.6.1, with our DFT code for the band gap and the permittivities, and pydefect 0.10.1 for the correction", "known_error": "This sort of defect wasn't checked systematically, but donors' levels deeper than 0.1 eV were 0.3 eV from measured ones on average, and anion vacancies' 0.5 eV."}, "notes": ["Charges from 0 to −2 were calculated, in a supercell of 48 atoms whose images lie 9.6 Å apart. There, at one mean-value k-point, away from Γ, VASP relaxed nine defect structures with PBEsol, and then, with r²SCAN, the best at each charge that the defect held. A relaxation stops, often at its first step in the second functional, once it is predicted to gain under 4 meV more in the first or 8 meV in the second, and that gain is counted. One that runs out of steps may have up to 50 meV left. The size correction (after Kumagai and Oba) uses a static permittivity of 9.0 to 10.7 by axis.", "Only its likeliest places were calculated, so a lower one may have been missed. Only the nearest neighbours are listed, so longer bonds may be left out.", "The remaining notes are on the crystal's structure and ground state.", "r²SCAN puts Cu's and Ag's filled d levels too high, so such a compound's gap is typically 0.6 to 1.1 eV too narrow, and can close."], "caution": "Some of these results are doubtful; see the notes after them.", "values": {"host_band_gap_eV": 2.46, "stable_charges": [0, -2], "further_charges_may_be_stable": true, "transition_levels": [{"charges": "0/-2", "above_valence_band_eV": 1.83, "below_conduction_band_eV": 0.63}]}, "structure": {"cell": {"a": 6.308, "b": 11.103, "c": 6.288, "beta": 108.32}, "sites": [["Cu", "4a", 0, 0.0875, 0], ["Cu", "4a", 0, 0.2549, 0.4969], ["Si", "4a", 0.0215, 0.4152, 0.0197], ["S", "4a", 0.3716, 0.4158, 0.1168], ["S", "4a", 0.3821, 0.2387, 0.6171], ["S", "4a", 0.387, 0.0758, 0.1442]], "relaxed_in": "r²SCAN", "starting_structure": "a calculated one from the Materials Project"}, "ground_state": {"method": "r²SCAN", "program": "our DFT code", "energy_above_hull_meV_per_atom": 6, "magnetic_order": "none"}, "notes_on_the_results": {"notes": ["VASP then ran HSE06 on three of the defect's structures and on the perfect cell, with the atoms held. Those are the states that were stable in r²SCAN or might become so, and the hybrid hasn't tested any other charge. The valence-band top is the perfect cell's highest level, moved by r²SCAN's step from its k-point to the true top, and the gap of 2.5 eV is HSE06's by our DFT code.", "As the Fermi level rises through the gap, the defect's charge goes from 0 to −2. (0/−2) lies 1.83 eV above the valence-band top and 0.63 eV below the conduction-band bottom. It takes more than one electron at once (negative U), and there the charge −1 lies 0.28 eV higher. No positive state was found to be stable in the gap.", "Counting from the valence-band top, the study from r²SCAN's energies, in the same gap, has (0/−2) at 1.85 eV.", "At a charge of −2, it has 1 Si at 2.10 Å and 2 Cu at 2.24 Å, and one S atom has moved 0.8 Å away from it. At a charge of 0, it has 1 S at 2.03 Å and 1 Si at 2.10 Å, and one S atom has moved 0.8 Å away from it.", "No run was made at a positive charge, since the search stops where PBEsol shows no level of the defect's own for more holes, so such a state isn't ruled out.", "HSE06 often makes so wide a gap too narrow, by a few tenths of an eV or, in the widest, by over 2 eV, so levels may lie further from one edge or both than is given, and one just inside the true gap may be missed."]}, "run_times": {"this_property": ["Our DFT code, r²SCAN single point (12 atoms, 45 k-points): 6 s on 4 vCPUs (AMD EPYC 9R45).", "Our DFT code, HSE06 single point with band energies (12 atoms, 45 k-points, bands at 4 k-points): 86 s on 16 vCPUs (AMD EPYC).", "Our DFT code, r²SCAN single point with band energies (12 atoms, 108 k-points, bands at 4 k-points): 20 s on 4 vCPUs (AMD EPYC).", "Our DFT code, r²SCAN DFPT Γ-point phonons, permittivity and Born charges with their ground state (12 atoms, 80 k-points, further k-points of its own for the field's response): 86 s on 16 vCPUs (AMD EPYC).", "pydefect, finite-size charge corrections, 13 runs: 2 to 5 s each on 4 vCPUs (AMD EPYC), summing to 39 s.", "Its runs, timed or not, include those on the perfect crystal, and the semilocal search for the defect's structures."]}}